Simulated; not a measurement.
{"material": "amorphous SiO₂/largely crystalline HfO₂ with an oxide layer of 50% Al and 50% Ta", "family": "dipole layers between amorphous silica and largely crystalline hafnia", "design": {"dopant": "Ta", "codopant": "Al", "share": 50}, "added_cations_1e14_per_cm2": {"Al": 3.63, "Ta": 3.63}, "method": "Learned potentials made this structure. NEP89 quenched the two films, and PET-MAD relaxed them, and then, with every mass set to 25 u, melted the middle of the stack at 5000 K, held it at 3200 K for 4.5 ps, cooled it to 1400 K in 9 ps and then to 100 K, and relaxed it. r²SCAN at 500 eV (PAW, Γ point, dipole correction) then relaxed it for up to 12 steps, towards 0.12 eV/Å. Atoms tagged 0 stayed where the potentials put them, and those tagged 2 moved as one body. The undoped stacks' and crystalline oxides' values were calculated beforehand in the DFT code, with the same PAW files. A threshold shift is the vacuum step of a blank, which is the same stack with a layer of HfO₂, less this stack's.", "check_against_measurements": "This method missed its check: for six elements, differences between mean shifts were 0.32 V off, where 0.25 was allowed and predicting no change gives 0.44. That supports a large change's direction, and not its size. The other quantities are unchecked. Measured with Al alone, in other stacks: +40 mV for each 10¹⁴/cm² (Suarez-Segovia et al., IEEE Electron Device Letters), and +0.12 V for 0.56 nm of its oxide (Zheng et al., IEEE Transactions on Electron Devices, 2022).", "limits": "There is no silicon channel, gate metal or fixed charge, and the layer was put at the interface by hand. The potentials have no explicit long-range electrostatics. PET-MAD's energies favour large dipoles more than r²SCAN's do, so it probably exaggerates differences between layers. The slab's free faces can set its gap. The melt's height is fixed by an assumed volume for each oxide, which the added thickness mostly repeats.", "note": "This is one small glass. Its step scatters from glass to glass by 0.6 to 1.2 V, depending on the layer, so only the mean of many is a prediction. A state's shares are as the DFT code divides it among the atoms, and another division would give other shares.", "zero_of_the_shifts": "The blank only adds HfO₂ to HfO₂, which should shift nothing, yet its vacuum step lies 0.26 ± 0.05 V from that of the stack with no layer, for an unknown cause. So the zero of these shifts is unsure by about that much, and those from the blank were mostly more negative than the measured ones.", "threshold_shift_of_all_cells_V": {"mean": 0.101, "standard_error": 0.066, "cells": 125, "mean_from_the_stack_with_no_layer": 0.368}, "r2SCAN": {"vacuum_step_hafnia_less_silica_eV": -1.959, "slab_gap_eV": 4.047, "highest_filled_state_shares": {"Si": 0.0, "O": 0.94, "Hf": 0.05, "Ta": 0.0, "Al": 0.01}, "lowest_empty_state_shares": {"Si": 0.0, "O": 0.39, "Hf": 0.6, "Ta": 0.01, "Al": 0.0}, "threshold_shift_V": 0.54, "largest_force_left_eV_per_angstrom": 0.119, "dopants": {"Al": {"effective_coordination_number": 4.39, "oxygen_bond_angstrom": 1.803, "share_of_its_oxygens_on_Si": 0.12, "share_of_its_oxygens_on_Hf": 0.71}, "Ta": {"effective_coordination_number": 5.02, "oxygen_bond_angstrom": 1.942, "share_of_its_oxygens_on_Si": 0.11, "share_of_its_oxygens_on_Hf": 0.68}}, "Si_O_Si_bridges": 44, "oxygens_on_one_Si": 8, "O_O_bonds": 0}, "structure_from_the_learned_potentials": {"cell_angstrom": [10.5, 10.5, 29.0], "elements": "Si O O Si Si Si Si O O Si Si O Si O O O O O O Si O O Si O O O O Si O Si O Si O O O O O O Si O O O Si O Si O Si Si O Si O Si Si O O Si O O O O O O O Si O Si O O O O O O O O O Hf Hf Hf O O O Hf O Hf O Hf O Hf Hf Hf O O O Hf O O Hf Hf O O Hf Hf O O O Hf O O Hf O O Hf O O O O O Hf Hf O O Hf O O Hf O O Hf Hf O O O O O O O O O O O Hf O O O O Ta Ta O O O O Al O O O Al O Al Ta Al Ta O O O O O O O", "tags": "000110000011010101110110011001011111011101001111100011011110010010101010121212222212222122112112112121211122111211212122112212222111211211211122111111111111111111111111", "positions_angstrom": [[0.76, 0.581, 5.925], [4.452, 4.374, 8.091], [8.65, 3.185, 6.814], [4.573, 4.696, 14.059], [9.745, 5.268, 10.353], [4.683, 7.5, 6.624], [5.706, 1.906, 6.017], [0.191, 9.733, 6.631], [2.17, 0.05, 5.272], [8.631, 1.666, 6.224], [7.039, 6.519, 10.677], [4.52, 8.104, 10.45], [9.533, 9.768, 7.774], [3.002, 4.599, 13.632], [4.379, 6.017, 6.011], [5.295, 3.668, 12.999], [1.183, 1.844, 6.85], [1.198, 0.782, 10.883], [10.371, 4.309, 11.496], [7.883, 1.867, 12.08], [5.341, 3.475, 5.752], [5.758, 9.984, 9.09], [5.615, 3.882, 11.413], [3.704, 10.429, 7.527], [3.813, 7.754, 7.98], [9.523, 2.354, 16.434], [0.546, 7.038, 12.526], [9.352, 4.511, 7.417], [2.787, 3.875, 6.114], [2.304, 3.119, 13.479], [4.206, 8.718, 5.634], [9.987, 4.015, 13.047], [10.161, 10.13, 9.184], [9.579, 5.235, 14.005], [7.08, 1.221, 13.398], [5.933, 10.366, 11.55], [7.197, 1.58, 5.474], [6.952, 8.099, 11.018], [3.371, 4.28, 9.271], [5.949, 5.46, 11.222], [8.646, 0.603, 7.467], [4.32, 3.65, 10.456], [1.56, 3.396, 7.061], [2.054, 3.38, 8.606], [3.34, 7.443, 9.545], [2.729, 2.193, 14.726], [0.645, 7.727, 11.072], [2.767, 1.096, 11.21], [2.018, 8.125, 10.252], [7.62, 7.162, 7.773], [9.89, 1.242, 5.231], [4.726, 0.668, 8.557], [5.777, 9.162, 10.518], [2.656, 2.524, 12.012], [8.622, 8.436, 7.77], [10.261, 0.054, 10.726], [6.962, 6.534, 9.08], [3.738, 1.104, 9.843], [6.869, 2.806, 11.18], [9.582, 4.357, 9.014], [0.354, 4.46, 6.782], [10.303, 9.097, 11.424], [4.675, 0.869, 5.297], [4.265, 4.461, 6.466], [8.955, 0.941, 11.256], [3.661, 10.243, 5.902], [3.028, 5.825, 9.685], [8.454, 5.859, 7.188], [5.257, 6.167, 13.933], [5.608, 1.663, 7.634], [8.818, 2.833, 13.07], [6.298, 7.531, 6.886], [5.032, 4.163, 19.599], [6.62, 1.51, 23.766], [7.806, 8.115, 19.781], [5.181, 1.508, 22.241], [0.806, 5.021, 18.657], [10.437, 5.004, 22.236], [6.294, 10.257, 21.954], [9.064, 5.002, 23.705], [3.768, 6.764, 21.761], [10.432, 1.508, 22.238], [8.201, 1.678, 19.293], [5.179, 8.51, 22.246], [3.766, 10.262, 21.758], [7.767, 10.257, 23.338], [9.026, 3.248, 21.753], [1.181, 10.085, 19.035], [7.77, 6.756, 23.339], [7.77, 3.253, 23.336], [0.805, 8.808, 17.324], [6.886, 3.796, 17.812], [3.808, 8.514, 23.718], [6.977, 3.283, 19.801], [10.219, 5.588, 20.132], [9.02, 6.758, 21.754], [4.435, 10.261, 19.594], [8.504, 10.032, 19.676], [1.368, 8.509, 23.766], [6.716, 6.121, 16.303], [2.517, 6.758, 23.343], [3.259, 3.002, 19.682], [6.303, 3.256, 21.945], [6.489, 9.868, 18.464], [5.006, 8.354, 20.138], [3.442, 6.966, 19.545], [1.053, 3.256, 21.946], [6.625, 5.004, 23.766], [3.113, 1.469, 16.499], [5.8, 8.555, 16.298], [4.15, 0.055, 17.64], [2.519, 3.256, 23.34], [2.725, 1.004, 19.665], [8.283, 8.481, 16.717], [1.046, 6.758, 21.952], [10.286, 8.932, 20.03], [1.044, 10.259, 21.952], [6.734, 7.726, 18.018], [2.515, 10.259, 23.342], [9.06, 8.508, 23.709], [9.395, 0.199, 14.941], [5.114, 0.135, 13.349], [3.81, 1.509, 23.715], [3.775, 3.255, 21.757], [5.162, 4.648, 17.46], [6.295, 6.759, 21.955], [1.373, 5.006, 23.766], [10.431, 8.509, 22.238], [5.186, 5.006, 22.242], [8.178, 6.265, 18.256], [1.308, 0.949, 17.339], [0.09, 7.829, 15.211], [9.016, 10.259, 21.752], [4.942, 6.547, 18.242], [5.252, 1.608, 20.138], [6.62, 8.507, 23.769], [2.574, 5.04, 19.812], [0.725, 3.252, 13.69], [1.367, 1.512, 23.767], [7.619, 3.631, 15.32], [8.45, 4.829, 16.792], [0.03, 1.113, 19.979], [3.813, 5.007, 23.711], [9.06, 1.503, 23.711], [3.786, 2.995, 17.668], [8.135, 1.86, 15.132], [6.407, 7.435, 14.748], [7.459, 5.026, 20.424], [4.652, 0.525, 15.335], [9.526, 0.003, 17.921], [8.114, 7.472, 14.018], [0.899, 7.15, 16.699], [8.42, 5.826, 11.122], [1.25, 3.087, 18.739], [5.583, 8.807, 13.764], [5.703, 10.314, 16.725], [10.416, 5.673, 16.858], [9.84, 6.959, 13.792], [10.046, 2.072, 18.291], [8.534, 6.378, 20.03], [9.738, 9.425, 16.24], [4.693, 4.267, 15.592], [7.019, 0.945, 16.232], [2.68, 8.822, 19.446], [3.401, 0.135, 12.351], [0.03, 6.636, 9.994], [2.097, 6.539, 17.858], [9.389, 3.87, 18.438]]}, "structure_after_r2SCAN": {"cell_angstrom": [10.5, 10.5, 29.0], "elements": "Si O O Si Si Si Si O O Si Si O Si O O O O O O Si O O Si O O O O Si O Si O Si O O O O O O Si O O O Si O Si O Si Si O Si O Si Si O O Si O O O O O O O Si O Si O O O O O O O O O Hf Hf Hf O O O Hf O Hf O Hf O Hf Hf Hf O O O Hf O O Hf Hf O O Hf Hf O O O Hf O O Hf O O Hf O O O O O Hf Hf O O Hf O O Hf O O Hf Hf O O O O O O O O O O O Hf O O O O Ta Ta O O O O Al O O O Al O Al Ta Al Ta O O O O O O O", "tags": "000110000011010101110110011001011111011101001111100011011110010010101010121212222212222122112112112121211122111211212122112212222111211211211122111111111111111111111111", "positions_angstrom": [[0.76, 0.581, 5.925], [4.452, 4.374, 8.091], [8.65, 3.185, 6.814], [4.7, 4.593, 13.98], [9.813, 5.262, 10.332], [4.683, 7.5, 6.624], [5.706, 1.906, 6.017], [0.191, 9.733, 6.631], [2.17, 0.05, 5.272], [8.631, 1.666, 6.224], [7.102, 6.481, 10.653], [4.584, 8.06, 10.437], [9.533, 9.768, 7.774], [3.109, 4.517, 13.629], [4.379, 6.017, 6.011], [5.388, 3.566, 12.909], [1.183, 1.844, 6.85], [1.262, 0.689, 10.91], [10.492, 4.318, 11.46], [7.967, 1.809, 11.968], [5.341, 3.475, 5.752], [5.756, 9.944, 9.02], [5.69, 3.82, 11.329], [3.704, 10.429, 7.527], [3.813, 7.754, 7.98], [9.945, 1.83, 16.206], [0.685, 6.936, 12.422], [9.352, 4.511, 7.417], [2.787, 3.875, 6.114], [2.402, 3.041, 13.47], [4.206, 8.718, 5.634], [10.098, 3.941, 12.988], [10.238, 10.087, 9.152], [9.674, 5.154, 13.968], [7.226, 1.125, 13.291], [6.041, 10.35, 11.435], [7.197, 1.58, 5.474], [7.021, 8.071, 10.954], [3.382, 4.26, 9.271], [6.032, 5.399, 11.185], [8.646, 0.603, 7.467], [4.362, 3.61, 10.42], [1.56, 3.396, 7.061], [2.054, 3.38, 8.606], [3.39, 7.416, 9.536], [2.876, 2.085, 14.672], [0.717, 7.687, 11.002], [2.824, 1.033, 11.218], [2.078, 8.128, 10.211], [7.62, 7.162, 7.773], [9.89, 1.242, 5.231], [4.726, 0.668, 8.557], [5.838, 9.119, 10.439], [2.707, 2.472, 11.988], [8.622, 8.436, 7.77], [10.327, -0.021, 10.697], [6.979, 6.487, 9.063], [3.772, 1.085, 9.846], [6.946, 2.75, 11.083], [9.582, 4.357, 9.014], [0.354, 4.46, 6.782], [10.34, 9.019, 11.39], [4.675, 0.869, 5.297], [4.265, 4.461, 6.466], [9.012, 0.865, 11.15], [3.661, 10.243, 5.902], [3.061, 5.805, 9.709], [8.454, 5.859, 7.188], [5.347, 6.078, 13.861], [5.608, 1.663, 7.634], [8.964, 2.745, 12.914], [6.298, 7.531, 6.886], [5.378, 3.98, 19.465], [7.037, 1.257, 23.547], [8.192, 7.927, 19.633], [5.599, 1.256, 22.022], [1.14, 4.804, 18.382], [10.855, 4.751, 22.017], [6.712, 10.005, 21.735], [9.482, 4.75, 23.486], [4.186, 6.511, 21.542], [10.849, 1.255, 22.018], [8.603, 1.504, 19.061], [5.597, 8.257, 22.027], [4.184, 10.009, 21.539], [8.185, 10.004, 23.119], [9.444, 2.996, 21.534], [1.568, 9.861, 18.86], [8.187, 6.504, 23.12], [8.188, 3.001, 23.117], [1.173, 8.65, 17.103], [7.23, 3.673, 17.635], [4.226, 8.261, 23.499], [7.321, 3.058, 19.567], [10.576, 5.319, 19.883], [9.437, 6.506, 21.535], [4.822, 10.043, 19.411], [8.912, 9.822, 19.504], [1.785, 8.256, 23.546], [6.988, 5.955, 16.087], [2.935, 6.506, 23.124], [3.573, 2.814, 19.518], [6.72, 3.004, 21.726], [6.801, 9.701, 18.304], [5.428, 8.102, 19.889], [3.771, 6.735, 19.346], [1.471, 3.003, 21.726], [7.043, 4.752, 23.547], [3.421, 1.311, 16.386], [6.064, 8.394, 16.181], [4.43, -0.171, 17.483], [2.936, 3.003, 23.121], [3.106, 0.809, 19.515], [8.578, 8.284, 16.599], [1.464, 6.505, 21.733], [10.69, 8.673, 19.834], [1.462, 10.007, 21.733], [7.011, 7.573, 17.933], [2.932, 10.007, 23.123], [9.478, 8.256, 23.49], [9.578, -0.146, 14.651], [5.277, 0.05, 13.248], [4.228, 1.256, 23.496], [4.193, 3.002, 21.538], [5.49, 4.456, 17.311], [6.712, 6.506, 21.736], [1.791, 4.753, 23.547], [10.849, 8.256, 22.019], [5.604, 4.753, 22.023], [8.444, 6.088, 18.103], [1.658, 0.737, 17.215], [0.349, 7.677, 15.043], [9.434, 10.006, 21.533], [5.262, 6.339, 18.057], [5.688, 1.367, 19.936], [7.038, 8.255, 23.55], [2.891, 4.831, 19.602], [0.821, 3.19, 13.687], [1.785, 1.259, 23.548], [8.076, 3.36, 15.276], [8.753, 4.812, 16.535], [0.38, 0.853, 19.788], [4.231, 4.754, 23.492], [9.478, 1.25, 23.492], [4.161, 2.785, 17.542], [8.464, 1.579, 14.981], [6.581, 7.321, 14.608], [7.872, 4.758, 20.245], [4.939, 0.444, 15.233], [9.893, -0.252, 17.767], [8.278, 7.399, 13.861], [1.264, 7.012, 16.496], [8.5, 5.824, 11.118], [1.598, 2.87, 18.545], [5.75, 8.719, 13.649], [5.988, 10.146, 16.585], [10.73, 5.594, 16.655], [9.982, 6.869, 13.674], [10.41, 1.834, 18.051], [8.899, 6.142, 19.836], [10.017, 9.224, 16.058], [4.926, 4.088, 15.47], [7.329, 0.713, 16.093], [3.059, 8.599, 19.307], [3.512, 0.083, 12.336], [0.086, 6.621, 9.914], [2.454, 6.341, 17.633], [9.799, 3.663, 17.972]]}, "run_times": ["melt and quench of 2 cells with the learned potential PET-MAD, 64 runs (168 atoms): 2,241 to 5,120 s each on 4 vCPUs (AMD EPYC, Intel Xeon).", "r²SCAN relaxation, 128 runs (168 atoms): 85 to 1,260 s each on 16 vCPUs (AMD EPYC, Intel Xeon).", "HSE06 single point, 3 runs (168 atoms): 426 to 1,190 s each on 16 vCPUs (AMD EPYC, Intel Xeon)."]}